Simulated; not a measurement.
{"formula": "Ti3Mo2Ir", "space_group": "Cmmm", "property": "electric field gradients and quadrupole couplings", "method": {"name": "r²SCAN", "program": "dft", "known_error": "These runs use's own PAW data, which differ from the ground state's."}, "notes": ["The gradients are for atoms at rest. Vzz is the tensor's principal value of largest size. A coupling is the size of eQVzz/h, for the isotope's tabulated quadrupole moment Q (Stone, IAEA, INDC(NDS)-0833, 2021). A site's number counts its element's sites in the structure's order.", "Spin–orbit coupling is left out, which can move the gradients at and beside Ir. In our tests it moved some heavy elements' by next to nothing, and Bi's in Bi₂Se₃ by over half."], "caution": "Some of these results are doubtful; see the notes after them.", "values": {"sites": {"Ti1": {"Vzz_1e21_V_per_m2": 0.34, "asymmetry": 0.1, "isotope": "49Ti", "quadrupole_coupling_size_MHz": 2.02, "highest_NQR_line_MHz": 0.432}, "Ti2": {"Vzz_1e21_V_per_m2": 0.72, "asymmetry": 0.25, "isotope": "49Ti", "quadrupole_coupling_size_MHz": 4.31, "highest_NQR_line_MHz": 0.919}, "Mo": {"Vzz_1e21_V_per_m2": -0.66, "asymmetry": 0.2, "isotope": "95Mo", "quadrupole_coupling_size_MHz": 0.353, "highest_NQR_line_MHz": 0.105}, "Ir": {"Vzz_1e21_V_per_m2": 19.4, "asymmetry": 0.2, "Vzz_axis": "along c", "isotope": "191Ir", "quadrupole_coupling_size_MHz": 382, "highest_NQR_line_MHz": 192}}}, "structure": {"cell": {"a": 4.476, "b": 13.285, "c": 3.085}, "sites": [["Ti", "2a", 0, 0, 0], ["Ti", "4i", 0, 0.3338, 0], ["Mo", "4j", 0, 0.1665, 0.5], ["Ir", "2c", 0.5, 0, 0.5]], "relaxed_in": "r²SCAN", "starting_structure": "a calculated one from the Alexandria database"}, "ground_state": {"method": "r²SCAN", "program": "dft", "energy_above_hull_meV_per_atom": 49, "magnetic_order": "none"}, "notes_on_the_results": {"notes": ["By Löwdin's projections in the DFT code, Ir's d orbitals hold 7.97 electrons, and dxy + dx²−y² − (dxz + dyz)/2 − dz² is +0.04, with z along the axis of Vzz. These counts move charge from anions to cations, so they compare only between sites with like neighbours, and to about 0.03 electron. A positive imbalance makes Vzz more positive, but uneven p orbitals, which aren't counted, often outweigh it.", "The gradient at Ir is less sure than the known error says.", "At Ti1, Ti2 and Mo, a coarser mesh of k-points may change the gradient by up to a quarter, or by 0.04 × 10²¹ V/m² where it is small."]}, "run_times": {"this_property": ["r²SCAN single point with electric field gradients (6 atoms, 4,160 k-points): 2.7 min on 4 vCPUs (Intel Xeon).", "r²SCAN single point with electric field gradients on a coarser k-mesh as a check (6 atoms, 2,112 k-points): 31 s on 4 vCPUs (Intel Xeon).", "r²SCAN single point (6 atoms, 936 k-points): 20 s on 4 vCPUs (AMD EPYC).", "Together these used 14 vCPU-minutes."]}}